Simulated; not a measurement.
{"fragment": "SiH3CH3", "formula": "SiCH6", "covered_by": "CH3*, 14 in the cell, or 8.8 a nm²", "face": "MnP-type RhSi(011)", "about": "Part of a network of reactions for the thermal atomic layer deposition of RhSi on itself. The slab was cut from the crystal at rev-vdW-DF2's lattice (a = 5.570, b = 3.107, c = 6.393 Å), and is 7.0 Å thick, with its lowest 50% of atoms held and Si outermost. In rev-vdW-DF2 it had the lowest surface energy of 38 endings of 9 low-index faces that aren't polar, each in its smallest cell, at chemical potentials midway between those of the film's equilibria with its two neighbouring solids. In rev-vdW-DF2's tests of this slab with Cl, CO and an adatom, a finer k-mesh than the energies' moved an energy of adsorption by up to 0.02 eV (1.2%), and more held layers by 0.05 eV (3.8%), where the percentages are of those energies' mean size. The film is taken to be this form of the crystal, though it may grow in another, or be amorphous.", "method": "Plane-wave PAW DFT in our DFT code. rev-vdW-DF2 made the structures and vibrations, from starts that learned potentials proposed, and r²SCAN+rVV10, optB88-vdW and RPBE are single points on those structures. optB88-vdW is close kin to rev-vdW-DF2, so their agreement shows little. RPBE has no dispersion, so it binds large fragments too weakly, to the slab and to each other. A star marks what is adsorbed. Energies are electronic, with no zero-point energy unless they say so. PET-MAD ran with D3 dispersion. The slab is Rh48Si48, with its lowest 48 atoms held, in a cell of 1.58 nm² by 27.5 Å, with a dipole correction. Its k-mesh is 2×2 shifted for structures and 2×2 shifted for energies, which are extrapolated from a Gaussian smearing of 0.2 eV. Each energy had a search for lower electronic states. rev-vdW-DF2's also tested for a magnet, and the other methods have spin only where it found one. In a bond or a structure the slab's atoms are marked (s) and the layer's (l), and z is from the slab's highest atom under the layer alone. Atoms count as bonded within 1.22 times the sum of their covalent radii plus 0.1 Å, and hollows of different stacking aren't told apart. Wavenumbers are with the slab held still, so by the reduced mass the stretch of a bond to one of its atoms is too low, by up to about half where that atom is much the lighter. The layer is held still too, so the stretch of a heavy atom's bond to one of its light atoms can be several times too low. The layer's copies are spectators, and whatever the equation names is added to them. Every structure has that same count, which stay whole on the slab but are arranged anew, and its energy is taken against the layer alone, as its own search arranged it, which needn't be the lowest way. What is added can squeeze the spectators into the rest of a small cell, which can cost more than on a wide face at this coverage. Only a metal atom that is added, bare or in a complex, may bond to spectators, and not if one of its ligands is their like. Any other bond to one counts as another species, and so as another step. Whether such a layer would form, or last at a process's temperature, isn't tested here.", "the_layer_alone_in_rev-vdW-DF2": {"copies_by_their_bonds": {"C to 1 Si": 8, "C to 1 Rh": 4, "C to 2 Rh; H to 1 Rh": 1, "C to 2 Rh": 1}}, "known_errors": ["Against 9 binding energies of H, O and small molecules on Ru, Rh and Ir, derived from measurements, the mean absolute error was 0.33 eV (29% of the mean size) in rev-vdW-DF2, 0.49 (43%) in r²SCAN+rVV10, 0.33 (29%) in optB88-vdW and 0.29 (25%) in RPBE. In rev-vdW-DF2, all of them were too strong. RPBE's error is mostly that of NH₃ and two alkanes, which it binds too weakly or not at all. In rev-vdW-DF2, 7 differences between them of over 0.2 eV (0.61 on average) were 25% off, and 100% had the right sign. So rev-vdW-DF2 missed our pass mark (0.2 eV and 25%, with differences under 50% off and 85% right in sign). Trends between faces are barely tested. No measured case had a halogen, a precursor or a large ligand, or was on Mo or a compound.", "That check is of clean faces. Among spectators only two values were checked, water's binding among O on Ru and CO's barrier to burning among O on Rh (with 0.44 of a layer, against the measured 0.5), and the mean absolute error was 0.18 eV (20% of the mean size) in rev-vdW-DF2, 0.33 (37%) in r²SCAN+rVV10, 0.18 (21%) in optB88-vdW and 0.27 (30%) in RPBE. These are too few for a pass.", "A lower arrangement may exist. A fragment that is no step's reactant has seldom had such a start.", "Of 161 random states and tops on covered faces, a search twice as long from another seed found one lower by over 0.1 eV for 29 (18%), by 1.12 eV at most, and only a higher one for 25. It found one for 1 of the 2 that had none.", "In 14 random cases with no spin in the narrower cells, VASP's r²SCAN+rVV10 gave the saddles' heights over their two ends within 0.008 eV of this program's on average (1.0% of their mean size), and 0.04 eV at worst."], "search": "The learned potential PET-MAD relaxed 56 starts, and then 32 changes to the lowest. The starts brought the free molecule down onto the layer or into a hole in it, or took its poses from the clean face, so a lower form may lie behind a barrier. Another learned potential relaxed the lowest again. DFT relaxed 5 of the proposed structures.", "reaction": "SiH3CH3(g) → SiH3CH3*", "its_energy_eV": {"covered": {"rev-vdW-DF2": -0.24, "r²SCAN+rVV10": -0.25, "optB88-vdW": -0.34, "RPBE": 0.12, "range": "0.46 eV, 194% of their mean size (0.10 eV without RPBE)", "signs": "differ, but only by RPBE's"}, "clean": {"rev-vdW-DF2": -0.5, "r²SCAN+rVV10": -0.58, "optB88-vdW": -0.47, "RPBE": 0.17}}, "rise_from_the_clean_face_eV": {"rev-vdW-DF2": 0.26, "r²SCAN+rVV10": 0.34, "optB88-vdW": 0.12, "RPBE": -0.05, "range": "0.39 eV, 203% of their mean size (0.22 eV without RPBE)", "signs": "differ, but only by RPBE's"}, "in_rev-vdW-DF2": {"bonded": "it lies clear of the slab", "bonded_on_the_clean_face": "Si to 1 Rh; H to 1 Rh", "bonds_to_the_slab_Å": "none, and the nearest contact is 4.58 Å", "own_bonds_Å": {"C1–H2": 1.1, "C1–H3": 1.1, "C1–H4": 1.1, "C1–Si5": 1.88, "Si5–H6": 1.49, "Si5–H7": 1.49, "Si5–H8": 1.5}, "bader_charge_e": -0.0, "bader_charges_e": {"C1": -0.71, "H2": 0.01, "H3": 0.02, "H4": 0.01, "Si5": 2.67, "H6": -0.67, "H7": -0.67, "H8": -0.67}, "work_function_eV": {"the_layer_alone": 4.26, "with_it": 4.3}, "wavenumbers_cm-1": "29 36 54 63 76 111 215 508 512 681 858 858 915 931 934 1243 1410 1411 2149 2154 2157 2947 3023 3028", "to_the_nearest_spectators_Å": ["H8–H(l) 2.48", "H3–H(l) 2.56", "H8–H(l) 2.65"], "structure_Å": "C1 0.00 0.00 4.61; H2 1.00 -0.46 4.55; H3 -0.20 0.48 3.64; H4 0.03 0.78 5.38; Si5 -1.31 -1.28 5.01; H6 -1.00 -1.97 6.30; H7 -2.66 -0.65 5.13; H8 -1.38 -2.32 3.94; H(l) 0.29 -2.18 2.11; H(l) -0.07 0.28 1.09; H(l) -2.86 -3.10 1.89"}, "notes": ["SiH3CH3* is bound differently on the clean face (Si to 1 Rh; H to 1 Rh), so the two faces' values are of unlike states."], "run_times": ["a search for a fragment's layers with the learned potential PET-MAD (176 atoms): 6,219 s on 16 vCPUs (AMD EPYC).", "anneals by molecular dynamics, and relaxations with a learned potential, and not DFT (152 atoms): 90 s on one shared H100.", "relaxations with a learned potential, and not DFT, 2 runs (152 to 160 atoms): 1 s each on one shared H100.", "rev-vdW-DF2 relaxation of a slab in our DFT code, 10 runs (152 to 160 atoms): 167 to 1,260 s each on 16 vCPUs (AMD EPYC, Intel Xeon).", "rev-vdW-DF2 single point on a slab in our DFT code, with a search for lower electronic states, 6 runs (152 to 160 atoms): 44 to 1,215 s each on 16 vCPUs (AMD EPYC, Intel Xeon).", "a search for a fragment's poses with the learned potential PET-MAD (104 atoms): 218 s on 16 vCPUs (AMD EPYC).", "a search for a fragment's poses among spectators with the learned potential PET-MAD (160 atoms): 570 s on 16 vCPUs (AMD EPYC).", "r²SCAN+rVV10 single point on a slab in our DFT code, with a search for lower electronic states, 3 runs (152 to 160 atoms): 195 to 499 s each on 16 vCPUs (AMD EPYC, Intel Xeon).", "optB88-vdW single point on a slab in our DFT code, with a search for lower electronic states, 3 runs (152 to 160 atoms): 49 to 90 s each on 16 vCPUs (AMD EPYC, Intel Xeon).", "RPBE single point on a slab in our DFT code, with a search for lower electronic states, 3 runs (152 to 160 atoms): 44 to 80 s each on 16 vCPUs (AMD EPYC, Intel Xeon).", "rev-vdW-DF2 force constants of an adsorbate by finite differences in our DFT code, 2 runs (160 atoms): 1,023 to 1,771 s each on 16 vCPUs (Intel Xeon)."]}